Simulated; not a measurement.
{"formula": "Co2ZrGe4O12", "space_group": "P4/nbm", "property": "electric field gradients and quadrupole couplings", "method": {"name": "r²SCAN+U (U = 2.3 eV on Co)", "program": "dft", "known_error": "In our tests on 74 crystals, none a known magnet or with a U, 83 quadrupole couplings lay typically 10% from the measured ones, but small ones can be far off, and in four salts with nearly degenerate d orbitals Fe's Mössbauer splittings were mostly 1.6 to 3 times too large."}, "notes": ["The gradients are for atoms at rest. Vzz is the tensor's principal value of largest size. A coupling is the size of eQVzz/h, for the isotope's tabulated quadrupole moment Q (Stone, IAEA, INDC(NDS)-0833, 2021). A site's number counts its element's sites in the structure's order.", "The gradients are those of the magnetic state, whose order, uneven filling of the orbitals or slight distortion can give a site a gradient or an asymmetry that the structure's symmetry forbids. Where it makes a site's atoms differ, the largest is given. An NQR line leaves out the hyperfine field of that order, which would split it.", "The remaining notes are on the crystal's structure and ground state.", "In our tests on oxides, the gap in r²SCAN with a U missed measured ones by 0.5 eV on average, and was about as often too wide as too narrow.", "r²SCAN+U can choose the wrong magnetic order, or give one to a crystal that really has none."], "caution": "Some of these results are doubtful; see the notes after them.", "values": {"sites": {"Co": {"Vzz_1e21_V_per_m2": 11.2, "asymmetry": 0.51, "Vzz_axis": "at 82° to its shortest bond (to O)", "isotope": "59Co", "quadrupole_coupling_size_MHz": 114, "highest_NQR_line_MHz": 23.7}, "Zr": {"Vzz_1e21_V_per_m2": 8.74, "asymmetry": 0.0, "isotope": "91Zr", "quadrupole_coupling_size_MHz": 37.2, "highest_NQR_line_MHz": 11.2}, "Ge": {"Vzz_1e21_V_per_m2": -8.09, "asymmetry": 0.35, "isotope": "73Ge", "quadrupole_coupling_size_MHz": 38.3, "highest_NQR_line_MHz": 6.33}, "O1": {"Vzz_1e21_V_per_m2": -9.72, "asymmetry": 1.0, "isotope": "17O", "quadrupole_coupling_size_MHz": 6.01, "highest_NQR_line_MHz": 1.59}, "O2": {"Vzz_1e21_V_per_m2": 9.52, "asymmetry": 0.71, "isotope": "17O", "quadrupole_coupling_size_MHz": 5.89, "highest_NQR_line_MHz": 1.64}}}, "structure": {"origin_choice": 2, "cell": {"a": 9.583, "c": 4.789}, "sites": [["Co", "4e", 0, 0, 0], ["Zr", "2a", 0.25, 0.25, 0], ["Ge", "8l", 0.5169, 0.25, 0.5], ["O", "8m", 0.1272, 0.8728, 0.3254], ["O", "16n", 0.0728, 0.1639, 0.2365]], "relaxed_in": "r²SCAN+U (U = 2.3 eV on Co)", "starting_structure": "a calculated one from the Open Quantum Materials Database"}, "ground_state": {"method": "r²SCAN+U", "program": "dft", "energy_above_hull_meV_per_atom": 0, "magnetic_order": "antiferromagnetic"}, "notes_on_the_results": {"notes": ["By Löwdin's projections, Co's d orbitals hold 7.20 electrons, and dxy + dx²−y² − (dxz + dyz)/2 − dz² is +0.16, with z along the axis of Vzz. These counts move charge from anions to cations, so they compare only between sites with like neighbours, and to about 0.03 electron. A positive imbalance makes Vzz more positive, but uneven p orbitals, which aren't counted, often outweigh it.", "Where the asymmetry is near 1, Vzz's sign and axis say little.", "The remaining notes are on the crystal's structure and ground state.", "The electrons with a U may settle in several states, and this is the lowest that a search found in this cell."]}, "run_times": {"this_property": ["r²SCAN+U single point with electric field gradients (38 atoms, 80 k-points, spin-polarised): 62 s on 16 vCPUs (AMD EPYC).", "r²SCAN+U single point (38 atoms, 80 k-points, spin-polarised): 53 s on 16 vCPUs (AMD EPYC).", "Together these used 31 vCPU-minutes."]}}